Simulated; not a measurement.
{"series": "Responses to fields and strains: Fluorite oxides, in a cell of 32 formula units, as a (011) film at +3% strain", "what_changes": "the host", "about": "These values are gathered from the members' own records, and the series may have further members that aren't given here. A pair of members is compared in the methods that have both. The methods disagree on it if two put it in opposite orders, each by more than any stated margin, and it's otherwise too close to tell if one is within that margin. Signs are counted likewise. A percentage is null where the mean size is within the margin. Agreement between methods doesn't show that they're right.", "quantities": [{"quantity": "the polar phase's static permittivity normal to the film", "methods_and_checks": ["DFT, for one domain at 0 K, from structures that the learned potential PET-MAD proposed. Each functional has its own relaxations. Against measurements, the static permittivity of stress-free cells in r²SCAN+rVV10 had errors of −31 to +145% (8 values) in HfO2 and its alloys and −11 to +27% (6 values) in ZrO2 and its alloys."], "members": [{"member": "Hf0.5Zr0.5O2", "r²SCAN+rVV10": 27.1, "r²SCAN": 28.5, "PBEsol": 28.6, "LDA": 26.5}, {"member": "HfO2", "r²SCAN+rVV10": 24.3, "r²SCAN": 25.6, "PBEsol": 25.8, "LDA": 24.1}, {"member": "ZrO2", "r²SCAN+rVV10": 30.2, "r²SCAN": 31.5, "PBEsol": 31.6, "LDA": 29.1}], "agreement": {"margin": 0.3, "all methods": {"on_each_member's_sign": {"agree": 3, "disagree": 0}, "on_each_pair's_order": {"agree": 3, "disagree": 0}}, "r²SCAN against r²SCAN+rVV10": {"on_each_member's_sign": {"agree": 3, "disagree": 0}, "on_each_pair's_order": {"agree": 3, "disagree": 0}, "mean_difference": 1.33, "mean_absolute_difference_as_percent_of_the_mean_size": 4.9, "mean_absolute_difference_in_changes_between_members_as_percent_of_their_mean_size": 1.7}, "PBEsol against r²SCAN+rVV10": {"on_each_member's_sign": {"agree": 3, "disagree": 0}, "on_each_pair's_order": {"agree": 3, "disagree": 0}, "mean_difference": 1.47, "mean_absolute_difference_as_percent_of_the_mean_size": 5.4, "mean_absolute_difference_in_changes_between_members_as_percent_of_their_mean_size": 1.7}, "LDA against r²SCAN+rVV10": {"on_each_member's_sign": {"agree": 3, "disagree": 0}, "on_each_pair's_order": {"agree": 3, "disagree": 0}, "mean_difference": -0.633, "mean_absolute_difference_as_percent_of_the_mean_size": 2.3, "mean_absolute_difference_in_changes_between_members_as_percent_of_their_mean_size": 15.3}}}, {"quantity": "the polar phase's e33, in C/m²", "methods_and_checks": ["DFT, for one domain at 0 K, from structures that the learned potential PET-MAD proposed. Each functional has its own relaxations. Signs are for an axis along the polarisation, as counted from the fluorite structure. This quantity wasn't checked against measurements in HfO2 or ZrO2."], "members": [{"member": "Hf0.5Zr0.5O2", "r²SCAN+rVV10": -2.13, "r²SCAN": -2.47, "PBEsol": -2.02, "LDA": -1.89}, {"member": "HfO2", "r²SCAN+rVV10": -2.14, "r²SCAN": -2.65, "PBEsol": -2.04, "LDA": -1.81}, {"member": "ZrO2", "r²SCAN+rVV10": -2.14, "r²SCAN": -2.23, "PBEsol": -2.02, "LDA": -2.0}], "agreement": {"margin": 0.015, "all methods": {"on_each_member's_sign": {"agree": 3, "disagree": 0}, "on_each_pair's_order": {"agree": 0, "disagree": 3}}, "r²SCAN against r²SCAN+rVV10": {"on_each_member's_sign": {"agree": 3, "disagree": 0}, "on_each_pair's_order": {"agree": 0, "disagree": 0, "too_close_to_tell": 3}, "mean_difference": -0.313, "mean_absolute_difference_as_percent_of_the_mean_size": 14.7, "mean_absolute_difference_in_changes_between_members_as_percent_of_their_mean_size": null}, "PBEsol against r²SCAN+rVV10": {"on_each_member's_sign": {"agree": 3, "disagree": 0}, "on_each_pair's_order": {"agree": 0, "disagree": 0, "too_close_to_tell": 3}, "mean_difference": 0.11, "mean_absolute_difference_as_percent_of_the_mean_size": 5.1, "mean_absolute_difference_in_changes_between_members_as_percent_of_their_mean_size": null}, "LDA against r²SCAN+rVV10": {"on_each_member's_sign": {"agree": 3, "disagree": 0}, "on_each_pair's_order": {"agree": 0, "disagree": 0, "too_close_to_tell": 3}, "mean_difference": 0.237, "mean_absolute_difference_as_percent_of_the_mean_size": 11.1, "mean_absolute_difference_in_changes_between_members_as_percent_of_their_mean_size": null}}}, {"quantity": "the polar phase's d33 with its plane clamped, in pm/V", "methods_and_checks": ["DFT, for one domain at 0 K, from structures that the learned potential PET-MAD proposed. Each functional has its own relaxations. Signs are for an axis along the polarisation, as counted from the fluorite structure. This quantity wasn't checked against measurements in HfO2 or ZrO2."], "members": [{"member": "Hf0.5Zr0.5O2", "r²SCAN+rVV10": -3.87, "r²SCAN": -4.22, "PBEsol": -3.77, "LDA": -3.38}, {"member": "HfO2", "r²SCAN+rVV10": -3.25, "r²SCAN": -3.8, "PBEsol": -3.24, "LDA": -2.76}, {"member": "ZrO2", "r²SCAN+rVV10": -3.84, "r²SCAN": -3.77, "PBEsol": -3.79, "LDA": -3.52}], "agreement": {"margin": 0.05, "all methods": {"on_each_member's_sign": {"agree": 3, "disagree": 0}, "on_each_pair's_order": {"agree": 1, "disagree": 1, "too_close_to_tell": 1}}, "r²SCAN against r²SCAN+rVV10": {"on_each_member's_sign": {"agree": 3, "disagree": 0}, "on_each_pair's_order": {"agree": 1, "disagree": 0, "too_close_to_tell": 2}, "mean_difference": -0.277, "mean_absolute_difference_as_percent_of_the_mean_size": 8.9, "mean_absolute_difference_in_changes_between_members_as_percent_of_their_mean_size": 100.0}, "PBEsol against r²SCAN+rVV10": {"on_each_member's_sign": {"agree": 3, "disagree": 0}, "on_each_pair's_order": {"agree": 2, "disagree": 0, "too_close_to_tell": 1}, "mean_difference": 0.0533, "mean_absolute_difference_as_percent_of_the_mean_size": 1.5, "mean_absolute_difference_in_changes_between_members_as_percent_of_their_mean_size": 14.5}, "LDA against r²SCAN+rVV10": {"on_each_member's_sign": {"agree": 3, "disagree": 0}, "on_each_pair's_order": {"agree": 2, "disagree": 0, "too_close_to_tell": 1}, "mean_difference": 0.433, "mean_absolute_difference_as_percent_of_the_mean_size": 11.9, "mean_absolute_difference_in_changes_between_members_as_percent_of_their_mean_size": 27.4}}}, {"quantity": "the monoclinic phase's static permittivity normal to the film, with its long axis (when stress-free) at about 45° to the film's normal, its twofold axis in the film's plane and the normal within its obtuse angle", "methods_and_checks": ["DFT, for one domain at 0 K, from structures that the learned potential PET-MAD proposed. Each functional has its own relaxations. Against measurements, the static permittivity of stress-free cells in r²SCAN+rVV10 had errors of −31 to +145% (8 values) in HfO2 and its alloys and −11 to +27% (6 values) in ZrO2 and its alloys."], "members": [{"member": "Hf0.5Zr0.5O2", "r²SCAN+rVV10": 21.3, "r²SCAN": 21.6, "PBEsol": 22.0, "LDA": 20.8}, {"member": "HfO2", "r²SCAN+rVV10": 19.8, "r²SCAN": 20.1, "PBEsol": 20.6, "LDA": 19.7}, {"member": "ZrO2", "r²SCAN+rVV10": 22.8, "r²SCAN": 23.2, "PBEsol": 23.4, "LDA": 22.0}], "agreement": {"margin": 0.2, "all methods": {"on_each_member's_sign": {"agree": 3, "disagree": 0}, "on_each_pair's_order": {"agree": 3, "disagree": 0}}, "r²SCAN against r²SCAN+rVV10": {"on_each_member's_sign": {"agree": 3, "disagree": 0}, "on_each_pair's_order": {"agree": 3, "disagree": 0}, "mean_difference": 0.333, "mean_absolute_difference_as_percent_of_the_mean_size": 1.6, "mean_absolute_difference_in_changes_between_members_as_percent_of_their_mean_size": 3.3}, "PBEsol against r²SCAN+rVV10": {"on_each_member's_sign": {"agree": 3, "disagree": 0}, "on_each_pair's_order": {"agree": 3, "disagree": 0}, "mean_difference": 0.7, "mean_absolute_difference_as_percent_of_the_mean_size": 3.3, "mean_absolute_difference_in_changes_between_members_as_percent_of_their_mean_size": 6.7}, "LDA against r²SCAN+rVV10": {"on_each_member's_sign": {"agree": 3, "disagree": 0}, "on_each_pair's_order": {"agree": 3, "disagree": 0}, "mean_difference": -0.467, "mean_absolute_difference_as_percent_of_the_mean_size": 2.2, "mean_absolute_difference_in_changes_between_members_as_percent_of_their_mean_size": 23.3}}}, {"quantity": "the tetragonal phase's static permittivity normal to the film, with its fourfold axis in the film's plane", "methods_and_checks": ["DFT, for one domain at 0 K, from structures that the learned potential PET-MAD proposed. Each functional has its own relaxations. Against measurements, the static permittivity of stress-free cells in r²SCAN+rVV10 had errors of −31 to +145% (8 values) in HfO2 and its alloys and −11 to +27% (6 values) in ZrO2 and its alloys."], "members": [{"member": "HfO2", "note": "In every method the tetragonal cell has distorted with the cell's own period, and only 0% of the Hf and Zr that could have eight bonds keep them. That can halve its permittivity.", "r²SCAN+rVV10": 31.2, "r²SCAN": 33.1, "PBEsol": 33.1, "LDA": 29.7}, {"member": "ZrO2", "note": "In every method the tetragonal cell has distorted with the cell's own period, and only 0% of the Hf and Zr that could have eight bonds keep them. That can halve its permittivity. The tetragonal phase's ions don't respond linearly to fields of ±1 MV/cm in r²SCAN+rVV10, so its linear values may hold only for much smaller ones.", "r²SCAN+rVV10": 36.1, "PBEsol": 37.1, "LDA": 33.0}], "agreement": {"margin": 0.3, "all methods": {"on_each_member's_sign": {"agree": 2, "disagree": 0}, "on_each_pair's_order": {"agree": 1, "disagree": 0}}, "PBEsol against r²SCAN+rVV10": {"on_each_member's_sign": {"agree": 2, "disagree": 0}, "on_each_pair's_order": {"agree": 1, "disagree": 0}, "mean_difference": 1.45, "mean_absolute_difference_as_percent_of_the_mean_size": 4.3, "mean_absolute_difference_in_changes_between_members_as_percent_of_their_mean_size": 18.4}, "LDA against r²SCAN+rVV10": {"on_each_member's_sign": {"agree": 2, "disagree": 0}, "on_each_pair's_order": {"agree": 1, "disagree": 0}, "mean_difference": -2.3, "mean_absolute_difference_as_percent_of_the_mean_size": 6.8, "mean_absolute_difference_in_changes_between_members_as_percent_of_their_mean_size": 32.7}}}]}